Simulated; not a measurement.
{"formula": "Cs2ZrCl6", "space_group": "Fm-3m", "property": "Seebeck coefficient against doping and temperature", "of": {"carriers": "holes"}, "method": {"name": "Boltzmann equation at a constant relaxation time, on r²SCAN's bands with spin–orbit coupling and without rVV10", "program": "The DFT code and BoltzTraP2 26.3.1", "known_error": "In our only tests with gaps over 1 eV in r²SCAN, on three oxides and TiCoSb, whose gaps reach 2.2 eV, it fell short of all 14 measured coefficients, typically by a third."}, "notes": ["BoltzTraP2 interpolated the bands from 29 k-points that symmetry leaves distinct, and misses further points near the edges by about 1 meV.", "Each mass is that of one parabolic band with as many holes and the same conductivity or Seebeck coefficient.", "While one sign of carrier conducts, the coefficient depends on how the relaxation time changes with energy, and not on its length. The second set of values has scattering in proportion to the density of states, which in doped crystals missed measurements by more, nearly always falling short, and sometimes had the wrong sign.", "Doping only moves the Fermi level in the static crystal's bands, which is crude at 10²¹ per cm³. Phonon drag and polarons are left out, and whether the crystal can be so doped or so heated isn't calculated.", "The remaining notes are on the crystal's structure and ground state.", "The gap of a halide in r²SCAN+rVV10 is typically 25 to 35% too narrow, by our tests."], "caution": "Some of these results are doubtful; see the notes after them.", "values": {"net_doping_per_cm3": [1e+18, 1e+19, 1e+20, 1e+21], "seebeck_coefficient_microvolt_per_K": {"300 K": [739, 540, 344, 153], "600 K": [802, 604, 406, 208], "900 K": [841, 642, 444, 247]}, "seebeck_coefficient_with_scattering_by_density_of_states_microvolt_per_K": {"300 K": [677, 479, 288, 126], "600 K": [764, 566, 368, 174], "900 K": [806, 607, 409, 212]}, "conductivity_over_relaxation_time_1e18_per_ohm_m_s": {"300 K": [0.011, 0.11, 1.1, 11], "600 K": [0.0093, 0.093, 0.92, 8.8], "900 K": [0.0074, 0.074, 0.74, 7.0]}, "fermi_level_below_the_valence_band_top_eV": {"300 K": [-0.15, -0.09, -0.03, 0.04], "600 K": [-0.37, -0.25, -0.13, 0.0], "900 K": [-0.6, -0.42, -0.24, -0.06]}, "conductivity_mass_in_electron_masses": {"300 K": [2.5, 2.5, 2.5, 2.6], "600 K": [3.0, 3.0, 3.1, 3.2], "900 K": [3.8, 3.8, 3.8, 4.0]}, "seebeck_mass_in_electron_masses": {"300 K": [6.7, 6.7, 6.7, 6.3], "600 K": [5.5, 5.5, 5.4, 5.2], "900 K": [4.9, 4.9, 4.9, 4.8]}, "highest_power_factor_over_relaxation_time_1e10_W_per_m_K2_s": {"300 K": 25, "600 K": 38, "900 K": 43}, "doping_at_that_power_factor_per_cm3": {"300 K": 9e+20, "600 K": 1e+21, "900 K": 1e+21}, "seebeck_coefficient_at_that_power_factor_microvolt_per_K": {"300 K": 166, "600 K": 208, "900 K": 247}, "gap_of_these_bands_eV": 4.03}, "structure": {"cell": {"a": 10.312}, "sites": [["Cs", "8c", 0.25, 0.25, 0.25], ["Zr", "4a", 0, 0, 0], ["Cl", "24e", 0.24, 0, 0]], "relaxed_in": "r²SCAN+rVV10", "starting_structure": "a measured one from the Crystallography Open Database"}, "ground_state": {"method": "r²SCAN+rVV10", "program": "dft", "energy_above_hull_meV_per_atom": 0, "magnetic_order": "none"}, "notes_on_the_results": {"notes": ["The bands have a gap of 4.03 eV, against a gap of 4.05 eV without spin–orbit coupling.", "Within 0.3 eV of their top, the valence bands have maxima at Γ (one valley, shared by 2 bands), at Γ (one valley, 0.07 eV lower) and at Γ (one valley, shared by 2 bands, 0.14 eV lower).", "The highest power factor is sought among the dopings of 10¹⁷ to 10²¹ per cm³ that give the coefficient the carriers' own sign, and leave the Fermi level within 0.5 eV of the gap. At 600 and 900 K it is still rising at one of those limits."]}, "run_times": {"this_property": ["r²SCAN single point, 2 runs (9 atoms): 5 s (4×4×4 k-mesh) and 6 s (5×5×5 k-mesh) on 4 vCPUs (AMD EPYC).", "r²SCAN single point with band energies, 2 runs (9 atoms, 4×4×4 k-mesh): 6 s (bands at 6 k-points) and 8 s (bands at 21 k-points) on 4 vCPUs (AMD EPYC).", "r²SCAN+SOC single point with band energies, 2 runs (9 atoms, 4×4×4 k-mesh): 7 s (bands at 10 k-points) and 14 s (bands at 43 k-points) on 16 vCPUs (AMD EPYC).", "BoltzTraP2, band interpolation and Boltzmann transport (9 atoms, 12 bands, 29 irreducible k-points): 5 s on 4 vCPUs (AMD EPYC).", "BoltzTraP2, band interpolation and search for valleys (9 atoms, 12 bands, 29 irreducible k-points): 3 s on 4 vCPUs (AMD EPYC).", "Together these used 7.8 vCPU-minutes."]}}